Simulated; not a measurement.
{"material": "amorphous Sm₀.₇B₀.₃O₁.₅ on GaN", "family": "amorphous insulators on GaN and silicon carbide", "design": {"channel": "GaN", "host": "Sm", "guest": "B", "share": 0.3, "nitrogen": 0}, "what": "one periodic stack of amorphous Sm₀.₇B₀.₃O₁.₅ and GaN(0001), with two interfaces", "formula": "Ga120Sm31B13H18N120O75", "method": "Quenched from the melt with the learned potential PET-MAD, and partly relaxed in r²SCAN (our DFT code) with the channel's inner planes held. The barriers use this stack's line-up, HSE06 edges for the channel, and dielectric-dependent PBE0 edges for the vibrating glass. The channel is two mirrored halves, whose backs are capped with hydrogen and face each other across a gap.", "check_against_measurements": {"summary": "Barriers for holes were compared with 18 photoemission values from three groups, mostly of simple oxides on GaN. A change of insulator within one group's values was 0.63 eV off, against 1.03 eV for predicting no change, but among the metal oxides alone it was hardly better than predicting no change. Barriers for electrons failed the same check (1.6 eV off, no better than no change), and oxynitrides, the interface's own dipole and the other properties are unchecked.", "properties": {"barrier for holes": {"bar": "missed, with an error in a change of 0.63 eV, where 0.5 was allowed and predicting no change gives 1.03", "least_change_taken_as_resolved": "0.65 eV"}}, "failed": {"barrier for electrons": "an error in a change of 1.63 eV, against a bar of 0.50 and 1.60 for predicting no change"}}, "known_limit": "Against 12 measured cases on GaN and SiC, ten of this method's conduction edges were within about 0.8 eV, as often high as low. MgO's was about 3 eV too low, and that of an oxide of Al and Ti 1.5 eV too high. So a change in the barrier for electrons between insulators was no better than predicting none. Where our DFT code holds a lanthanide's 4f shell in the core, it uses pslibrary's PAW files with an added f projector. That projector was set by agreement with VASP, so a repeat in VASP isn't wholly independent.", "caveats": ["The learned potential treated Sm as Y. DFT has Sm with its 4f shell in the core, so the edges leave out any 4f levels.", "By our own rule, a cell is partly crystallised if its cations' strongest Bragg peak is over half a perfect crystal's. Glassy ones have 0.15 to 0.4 of it, and some lie between.", "The hybrid's gaps of these glasses can miss those of real films by about 2 eV either way. Silica's is 9.9 eV against a measured 8.9 (Afanas'ev and Stesmans, 2000), and MgO's barriers on GaN are 2.3 eV for holes and 0.1 for electrons, against a measured 1.2 and 2.8 (Supardan and colleagues, 2019)."], "quench_ps": 13.8, "partly_crystallised": false, "strongest_bragg_peak_of_the_cations": 0.198, "barriers_ev": {"electrons": 2.076, "holes": 0.892}, "r2scan_gap_at_one_k_point_ev": 1.819, "largest_force_left_ev_angstrom": 0.086, "structure_from_learned_potential": {"lattice_angstrom": [[9.567, 5.524, 0.0], [-9.567, 5.524, 0.0], [0.0, 0.0, 45.813]], "sites_fractional": [["Ga", 0.0033, 0.5043, 0.6039], ["Ga", 0.1692, 0.8369, 0.6122], ["Ga", 0.0096, 0.9987, 0.6127], ["Ga", 0.1702, 0.336, 0.6105], ["Ga", 0.3393, 0.6725, 0.6124], ["Ga", 0.3424, 0.1744, 0.616], ["Ga", 0.499, 0.5034, 0.6112], ["Ga", 0.6726, 0.8327, 0.6146], ["Ga", 0.5081, 0.0072, 0.6132], ["Ga", 0.6699, 0.3355, 0.6119], ["Ga", 0.8293, 0.6677, 0.6118], ["Ga", 0.8405, 0.1715, 0.6106], ["N", 0.171, 0.6719, 0.598], ["N", 0.3377, 0.0049, 0.5997], ["N", 0.1725, 0.1693, 0.599], ["N", 0.3317, 0.5034, 0.5974], ["N", 0.5085, 0.8387, 0.5993], ["N", 0.504, 0.3371, 0.5982], ["N", 0.6654, 0.6682, 0.597], ["N", 0.841, 0.0022, 0.6002], ["N", 0.6746, 0.1712, 0.5977], ["N", 0.8362, 0.5042, 0.5979], ["N", 0.9997, 0.8302, 0.5979], ["N", 0.0049, 0.338, 0.5966], ["Ga", 0.1696, 0.6696, 0.5548], ["Ga", 0.3347, 0.0019, 0.5567], ["Ga", 0.1682, 0.1664, 0.5562], ["Ga", 0.3335, 0.5007, 0.5553], ["Ga", 0.5022, 0.8346, 0.5565], ["Ga", 0.4995, 0.3332, 0.5561], ["Ga", 0.666, 0.6671, 0.5554], ["Ga", 0.8339, 0.9989, 0.5565], ["Ga", 0.667, 0.1669, 0.5555], ["Ga", 0.8314, 0.5004, 0.5548], ["Ga", 0.9997, 0.8327, 0.5557], ["Ga", 0.0006, 0.3323, 0.554], ["N", 0.0, 0.5, 0.5418], ["N", 0.1667, 0.8333, 0.5418], ["N", 0.0, 0.0, 0.5418], ["N", 0.1667, 0.3333, 0.5418], ["N", 0.3333, 0.6667, 0.5418], ["N", 0.3333, 0.1667, 0.5418], ["N", 0.5, 0.5, 0.5418], ["N", 0.6667, 0.8333, 0.5418], ["N", 0.5, 0.0, 0.5418], ["N", 0.6667, 0.3333, 0.5418], ["N", 0.8333, 0.6667, 0.5418], ["N", 0.8333, 0.1667, 0.5418], ["Ga", 0.0, 0.5, 0.4991], ["Ga", 0.1667, 0.8333, 0.4991], ["Ga", 0.0, 0.0, 0.4991], ["Ga", 0.1667, 0.3333, 0.4991], ["Ga", 0.3333, 0.6667, 0.4991], ["Ga", 0.3333, 0.1667, 0.4991], ["Ga", 0.5, 0.5, 0.4991], ["Ga", 0.6667, 0.8333, 0.4991], ["Ga", 0.5, 0.0, 0.4991], ["Ga", 0.6667, 0.3333, 0.4991], ["Ga", 0.8333, 0.6667, 0.4991], ["Ga", 0.8333, 0.1667, 0.4991], ["N", 0.1667, 0.6667, 0.4851], ["N", 0.3333, 1.0, 0.4851], ["N", 0.1667, 0.1667, 0.4851], ["N", 0.3333, 0.5, 0.4851], ["N", 0.5, 0.8333, 0.4851], ["N", 0.5, 0.3333, 0.4851], ["N", 0.6667, 0.6667, 0.4851], ["N", 0.8333, 1.0, 0.4851], ["N", 0.6667, 0.1667, 0.4851], ["N", 0.8333, 0.5, 0.4851], ["N", 0.0, 0.8333, 0.4851], ["N", 1.0, 0.3333, 0.4851], ["Ga", 0.1667, 0.6667, 0.4424], ["Ga", 0.3333, 1.0, 0.4424], ["Ga", 0.1667, 0.1667, 0.4424], ["Ga", 0.3333, 0.5, 0.4424], ["Ga", 0.5, 0.8333, 0.4424], ["Ga", 0.5, 0.3333, 0.4424], ["Ga", 0.6667, 0.6667, 0.4424], ["Ga", 0.8333, 1.0, 0.4424], ["Ga", 0.6667, 0.1667, 0.4424], ["Ga", 0.8333, 0.5, 0.4424], ["Ga", 0.0, 0.8333, 0.4424], ["Ga", 1.0, 0.3333, 0.4424], ["N", 0.0, 0.5, 0.4284], ["N", 0.1667, 0.8333, 0.4284], ["N", 0.0, 0.0, 0.4284], ["N", 0.1667, 0.3333, 0.4284], ["N", 0.3333, 0.6667, 0.4284], ["N", 0.3333, 0.1667, 0.4284], ["N", 0.5, 0.5, 0.4284], ["N", 0.6667, 0.8333, 0.4284], ["N", 0.5, 0.0, 0.4284], ["N", 0.6667, 0.3333, 0.4284], ["N", 0.8333, 0.6667, 0.4284], ["N", 0.8333, 0.1667, 0.4284], ["Ga", 0.0, 0.5, 0.3857], ["Ga", 0.1667, 0.8333, 0.3857], ["Ga", 0.0, 0.0, 0.3857], ["Ga", 0.1667, 0.3333, 0.3857], ["Ga", 0.3333, 0.6667, 0.3857], ["Ga", 0.3333, 0.1667, 0.3857], ["Ga", 0.5, 0.5, 0.3857], ["Ga", 0.6667, 0.8333, 0.3857], ["Ga", 0.5, 0.0, 0.3857], ["Ga", 0.6667, 0.3333, 0.3857], ["Ga", 0.8333, 0.6667, 0.3857], ["Ga", 0.8333, 0.1667, 0.3857], ["N", 0.1667, 0.6667, 0.3717], ["N", 0.3333, 1.0, 0.3717], ["N", 0.1667, 0.1667, 0.3717], ["N", 0.3333, 0.5, 0.3717], ["N", 0.5, 0.8333, 0.3717], ["N", 0.5, 0.3333, 0.3717], ["N", 0.6667, 0.6667, 0.3717], ["N", 0.8333, 1.0, 0.3717], ["N", 0.6667, 0.1667, 0.3717], ["N", 0.8333, 0.5, 0.3717], ["N", 0.0, 0.8333, 0.3717], ["N", 1.0, 0.3333, 0.3717], ["H", 0.3333, 1.0, 0.3494], ["H", 0.1667, 0.1667, 0.3494], ["H", 0.3333, 0.5, 0.3494], ["H", 0.5, 0.8333, 0.3494], ["H", 0.6667, 0.6667, 0.3494], ["H", 0.6667, 0.1667, 0.3494], ["H", 0.8333, 0.5, 0.3494], ["H", 0.0, 0.8333, 0.3494], ["H", 1.0, 0.3333, 0.3494], ["Ga", 0.9978, 0.5021, 0.9986], ["Ga", 0.1667, 0.8351, 0.999], ["Ga", 0.9965, 0.9988, 0.9992], ["Ga", 0.1598, 0.3324, 0.9987], ["Ga", 0.3363, 0.6629, 0.9989], ["Ga", 0.3268, 0.179, 0.0001], ["Ga", 0.5007, 0.5012, 0.0023], ["Ga", 0.6639, 0.8359, 0.0006], ["Ga", 0.4936, 0.9996, 0.9988], ["Ga", 0.6555, 0.3286, 0.0008], ["Ga", 0.8282, 0.6654, 0.002], ["Ga", 0.8251, 0.1659, 0.9989], ["N", 0.1684, 0.6674, 0.0129], ["N", 0.3287, 0.0067, 0.0128], ["N", 0.1566, 0.1661, 0.0144], ["N", 0.33, 0.495, 0.014], ["N", 0.4969, 0.8336, 0.0135], ["N", 0.4968, 0.3361, 0.0158], ["N", 0.6648, 0.6702, 0.0156], ["N", 0.8304, 0.0012, 0.0132], ["N", 0.6606, 0.1638, 0.0143], ["N", 0.8282, 0.4981, 0.0134], ["N", 0.9974, 0.832, 0.0135], ["N", 0.9937, 0.3335, 0.0131], ["Ga", 0.1671, 0.6667, 0.0559], ["Ga", 0.333, 0.0012, 0.0558], ["Ga", 0.1655, 0.1669, 0.0566], ["Ga", 0.3323, 0.499, 0.0566], ["Ga", 0.4994, 0.8334, 0.0563], ["Ga", 0.4997, 0.3334, 0.0575], ["Ga", 0.6665, 0.6673, 0.0576], ["Ga", 0.8334, 0.0006, 0.0562], ["Ga", 0.666, 0.1658, 0.0565], ["Ga", 0.833, 0.4993, 0.0564], ["Ga", 0.0005, 0.8338, 0.0564], ["Ga", 0.9993, 0.3332, 0.0559], ["N", 0.0, 0.5, 0.0707], ["N", 0.1667, 0.8333, 0.0707], ["N", 0.0, 0.0, 0.0707], ["N", 0.1667, 0.3333, 0.0707], ["N", 0.3333, 0.6667, 0.0707], ["N", 0.3333, 0.1667, 0.0707], ["N", 0.5, 0.5, 0.0707], ["N", 0.6667, 0.8333, 0.0707], ["N", 0.5, 0.0, 0.0707], ["N", 0.6667, 0.3333, 0.0707], ["N", 0.8333, 0.6667, 0.0707], ["N", 0.8333, 0.1667, 0.0707], ["Ga", 0.0, 0.5, 0.1134], ["Ga", 0.1667, 0.8333, 0.1134], ["Ga", 0.0, 0.0, 0.1134], ["Ga", 0.1667, 0.3333, 0.1134], ["Ga", 0.3333, 0.6667, 0.1134], ["Ga", 0.3333, 0.1667, 0.1134], ["Ga", 0.5, 0.5, 0.1134], ["Ga", 0.6667, 0.8333, 0.1134], ["Ga", 0.5, 0.0, 0.1134], ["Ga", 0.6667, 0.3333, 0.1134], ["Ga", 0.8333, 0.6667, 0.1134], ["Ga", 0.8333, 0.1667, 0.1134], ["N", 0.1667, 0.6667, 0.1274], ["N", 0.3333, 1.0, 0.1274], ["N", 0.1667, 0.1667, 0.1274], ["N", 0.3333, 0.5, 0.1274], ["N", 0.5, 0.8333, 0.1274], ["N", 0.5, 0.3333, 0.1274], ["N", 0.6667, 0.6667, 0.1274], ["N", 0.8333, 1.0, 0.1274], ["N", 0.6667, 0.1667, 0.1274], ["N", 0.8333, 0.5, 0.1274], ["N", 0.0, 0.8333, 0.1274], ["N", 1.0, 0.3333, 0.1274], ["Ga", 0.1667, 0.6667, 0.1701], ["Ga", 0.3333, 1.0, 0.1701], ["Ga", 0.1667, 0.1667, 0.1701], ["Ga", 0.3333, 0.5, 0.1701], ["Ga", 0.5, 0.8333, 0.1701], ["Ga", 0.5, 0.3333, 0.1701], ["Ga", 0.6667, 0.6667, 0.1701], ["Ga", 0.8333, 1.0, 0.1701], ["Ga", 0.6667, 0.1667, 0.1701], ["Ga", 0.8333, 0.5, 0.1701], ["Ga", 0.0, 0.8333, 0.1701], ["Ga", 1.0, 0.3333, 0.1701], ["N", 0.0, 0.5, 0.184], ["N", 0.1667, 0.8333, 0.184], ["N", 0.0, 0.0, 0.184], ["N", 0.1667, 0.3333, 0.184], ["N", 0.3333, 0.6667, 0.184], ["N", 0.3333, 0.1667, 0.184], ["N", 0.5, 0.5, 0.184], ["N", 0.6667, 0.8333, 0.184], ["N", 0.5, 0.0, 0.184], ["N", 0.6667, 0.3333, 0.184], ["N", 0.8333, 0.6667, 0.184], ["N", 0.8333, 0.1667, 0.184], ["Ga", 0.0, 0.5, 0.2268], ["Ga", 0.1667, 0.8333, 0.2268], ["Ga", 0.0, 0.0, 0.2268], ["Ga", 0.1667, 0.3333, 0.2268], ["Ga", 0.3333, 0.6667, 0.2268], ["Ga", 0.3333, 0.1667, 0.2268], ["Ga", 0.5, 0.5, 0.2268], ["Ga", 0.6667, 0.8333, 0.2268], ["Ga", 0.5, 0.0, 0.2268], ["Ga", 0.6667, 0.3333, 0.2268], ["Ga", 0.8333, 0.6667, 0.2268], ["Ga", 0.8333, 0.1667, 0.2268], ["N", 0.1667, 0.6667, 0.2407], ["N", 0.3333, 1.0, 0.2407], ["N", 0.1667, 0.1667, 0.2407], ["N", 0.3333, 0.5, 0.2407], ["N", 0.5, 0.8333, 0.2407], ["N", 0.5, 0.3333, 0.2407], ["N", 0.6667, 0.6667, 0.2407], ["N", 0.8333, 1.0, 0.2407], ["N", 0.6667, 0.1667, 0.2407], ["N", 0.8333, 0.5, 0.2407], ["N", 0.0, 0.8333, 0.2407], ["N", 1.0, 0.3333, 0.2407], ["H", 0.3333, 1.0, 0.263], ["H", 0.1667, 0.1667, 0.263], ["H", 0.3333, 0.5, 0.263], ["H", 0.5, 0.8333, 0.263], ["H", 0.6667, 0.6667, 0.263], ["H", 0.6667, 0.1667, 0.263], ["H", 0.8333, 0.5, 0.263], ["H", 0.0, 0.8333, 0.263], ["H", 1.0, 0.3333, 0.263], ["O", 0.3616, 0.2056, 0.6554], ["Sm", 0.1353, 0.821, 0.7381], ["Sm", 0.1951, 0.661, 0.9361], ["O", 0.0593, 0.9879, 0.6515], ["O", 0.1822, 0.3961, 0.7618], ["O", 0.3126, 0.2601, 0.8055], ["O", 0.6278, 0.005, 0.7062], ["O", 0.0314, 0.4239, 0.8177], ["O", 0.3459, 0.8956, 0.7251], ["O", 0.678, 0.6603, 0.6935], ["O", 0.8955, 0.0005, 0.7367], ["Sm", 0.7248, 0.5268, 0.8183], ["O", 0.3806, 0.1046, 0.8567], ["Sm", 0.3882, 0.6777, 0.8753], ["O", 0.5398, 0.0175, 0.7978], ["O", 0.2289, 0.5254, 0.9045], ["O", 0.4735, 0.9844, 0.9592], ["O", 0.222, 0.3976, 0.8499], ["O", 0.4777, 0.5395, 0.8868], ["Sm", 0.8006, 0.3461, 0.9368], ["B", 0.6002, 0.5939, 0.7634], ["O", 0.5916, 0.8363, 0.8864], ["O", 0.1524, 0.8203, 0.9588], ["O", 0.5383, 0.0297, 0.6522], ["B", 0.8519, 0.1958, 0.8854], ["Sm", 0.4193, 0.1332, 0.8094], ["O", 0.981, 0.6059, 0.722], ["Sm", 0.3503, 0.4386, 0.9351], ["O", 0.217, 0.6823, 0.8495], ["Sm", 0.0647, 0.6431, 0.8115], ["O", 0.3332, 0.2402, 0.9622], ["O", 0.352, 0.8274, 0.9035], ["O", 0.6079, 0.8989, 0.7654], ["Sm", 0.6683, 0.83, 0.7203], ["O", 0.0174, 0.6785, 0.8969], ["O", 0.1884, 0.7101, 0.7719], ["B", 0.0093, 0.248, 0.6649], ["Sm", 0.4259, 0.1437, 0.9371], ["O", 0.8322, 0.2182, 0.8569], ["O", 0.1622, 0.8356, 0.6526], ["O", 0.8586, 0.4832, 0.7895], ["O", 0.77, 0.236, 0.7579], ["O", 0.1289, 0.8739, 0.8292], ["O", 0.4212, 0.158, 0.7619], ["B", 0.0292, 0.0236, 0.7435], ["O", 0.4462, 0.2918, 0.9036], ["O", 0.9644, 0.9623, 0.8292], ["O", 0.4432, 0.7045, 0.7092], ["O", 0.9357, 0.1538, 0.7877], ["Sm", 0.8401, 0.9142, 0.7862], ["O", 0.9937, 0.9937, 0.9587], ["B", 0.0202, 0.5117, 0.7126], ["O", 0.9885, 0.5104, 0.9584], ["Sm", 0.9865, 0.1603, 0.9347], ["Sm", 0.0712, 0.4505, 0.8659], ["O", 0.6157, 0.4781, 0.7693], ["O", 0.7139, 0.7209, 0.758], ["O", 0.886, 0.212, 0.6506], ["Sm", 0.5433, 0.0648, 0.7464], ["O", 0.6154, 0.156, 0.9097], ["O", 0.7922, 0.6803, 0.9605], ["Sm", 0.3278, 0.5236, 0.6805], ["Sm", 0.3635, 0.3201, 0.7564], ["Sm", 0.1385, 0.3063, 0.8067], ["O", 0.1426, 0.1498, 0.7363], ["Sm", 0.812, 0.266, 0.8068], ["O", 0.9576, 0.929, 0.895], ["O", 0.1483, 0.3354, 0.9582], ["O", 0.9034, 0.5528, 0.8527], ["O", 0.012, 0.2049, 0.6921], ["O", 0.8144, 0.069, 0.8975], ["O", 0.4658, 0.5668, 0.7621], ["O", 0.7881, 0.6503, 0.6508], ["O", 0.6879, 0.6733, 0.8557], ["O", 0.1572, 0.5442, 0.7098], ["Sm", 0.9856, 0.8161, 0.9347], ["O", 0.7868, 0.4708, 0.8978], ["B", 0.1095, 0.9094, 0.6663], ["Sm", 0.5567, 0.4025, 0.6782], ["O", 0.3667, 0.3652, 0.7059], ["B", 0.6012, 0.9363, 0.7944], ["B", 0.5764, 0.555, 0.8669], ["O", 0.81, 0.1578, 0.958], ["Sm", 0.5944, 0.9543, 0.9252], ["O", 0.9052, 0.7463, 0.8079], ["B", 0.7217, 0.7093, 0.6658], ["Sm", 0.233, 0.877, 0.8723], ["Sm", 0.9728, 0.2401, 0.7407], ["B", 0.0949, 0.0342, 0.8983], ["O", 0.1254, 0.9337, 0.6956], ["O", 0.0378, 0.9278, 0.7604], ["O", 0.663, 0.8034, 0.9587], ["Sm", 0.7798, 0.9055, 0.8631], ["O", 0.7001, 0.8143, 0.6543], ["Sm", 0.4114, 0.8629, 0.683], ["O", 0.9364, 0.3101, 0.9029], ["O", 0.345, 0.6357, 0.9595], ["O", 0.6828, 0.3413, 0.6511], ["Sm", 0.1953, 0.164, 0.6875], ["B", 0.9, 0.5713, 0.8828], ["Sm", 0.3235, 0.2852, 0.8659], ["O", 0.9117, 0.3752, 0.7096], ["O", 0.5504, 0.4338, 0.8518], ["Sm", 0.7774, 0.4312, 0.7445], ["O", 0.1324, 0.1725, 0.8957], ["O", 0.6174, 0.2891, 0.7114], ["Sm", 0.6038, 0.2744, 0.8738], ["O", 0.6227, 0.3037, 0.9617], ["O", 0.4709, 0.5051, 0.6501], ["O", 0.3309, 0.6823, 0.6517], ["O", 0.5453, 0.55, 0.9612], ["O", 0.1418, 0.3244, 0.6516], ["B", 0.6653, 0.6795, 0.9591], ["Sm", 0.7112, 0.2019, 0.6807], ["Sm", 0.305, 0.6265, 0.7499], ["O", 0.1876, 0.9924, 0.9074], ["O", 0.6347, 0.2884, 0.8234], ["O", 0.6713, 0.9081, 0.8159], ["B", 0.0024, 0.8636, 0.8234]]}, "structure_after_r2scan": {"lattice_angstrom": [[9.567, 5.524, 0.0], [-9.567, 5.524, 0.0], [0.0, 0.0, 45.813]], "sites_fractional": [["Ga", 0.0037, 0.502, 0.6039], ["Ga", 0.1701, 0.8336, 0.6111], ["Ga", 0.009, 0.9938, 0.6127], ["Ga", 0.1696, 0.3317, 0.6095], ["Ga", 0.337, 0.6676, 0.6116], ["Ga", 0.343, 0.1709, 0.615], ["Ga", 0.4993, 0.5009, 0.6106], ["Ga", 0.6729, 0.8288, 0.6153], ["Ga", 0.5095, 0.005, 0.6125], ["Ga", 0.6709, 0.3324, 0.6114], ["Ga", 0.831, 0.6648, 0.6111], ["Ga", 0.8395, 0.1678, 0.6089], ["N", 0.1706, 0.6691, 0.597], ["N", 0.3387, 0.0021, 0.599], ["N", 0.1714, 0.1645, 0.5987], ["N", 0.3313, 0.4995, 0.5969], ["N", 0.5086, 0.8345, 0.5995], ["N", 0.5049, 0.335, 0.5979], ["N", 0.6667, 0.6666, 0.597], ["N", 0.8406, 0.9977, 0.6], ["N", 0.6744, 0.1687, 0.5968], ["N", 0.8366, 0.5014, 0.5973], ["N", 0.0009, 0.8278, 0.5974], ["N", 0.0056, 0.3362, 0.596], ["Ga", 0.1691, 0.6691, 0.5545], ["Ga", 0.3348, 0.0016, 0.5564], ["Ga", 0.1679, 0.1655, 0.5561], ["Ga", 0.3334, 0.5003, 0.5551], ["Ga", 0.5024, 0.8341, 0.5566], ["Ga", 0.4997, 0.3331, 0.5559], ["Ga", 0.6661, 0.6672, 0.5554], ["Ga", 0.8337, 0.9976, 0.5565], ["Ga", 0.6667, 0.1667, 0.5551], ["Ga", 0.8316, 0.5002, 0.5547], ["Ga", 0.9999, 0.8325, 0.5554], ["Ga", 0.0009, 0.3326, 0.5538], ["N", 0.0, 0.5, 0.5418], ["N", 0.1667, 0.8333, 0.5418], ["N", 0.0, 0.0, 0.5418], ["N", 0.1667, 0.3333, 0.5418], ["N", 0.3333, 0.6667, 0.5418], ["N", 0.3333, 0.1667, 0.5418], ["N", 0.5, 0.5, 0.5418], ["N", 0.6667, 0.8333, 0.5418], ["N", 0.5, 0.0, 0.5418], ["N", 0.6667, 0.3333, 0.5418], ["N", 0.8333, 0.6667, 0.5418], ["N", 0.8333, 0.1667, 0.5418], ["Ga", 0.0, 0.5, 0.4991], ["Ga", 0.1667, 0.8333, 0.4991], ["Ga", 0.0, 0.0, 0.4991], ["Ga", 0.1667, 0.3333, 0.4991], ["Ga", 0.3333, 0.6667, 0.4991], ["Ga", 0.3333, 0.1667, 0.4991], ["Ga", 0.5, 0.5, 0.4991], ["Ga", 0.6667, 0.8333, 0.4991], ["Ga", 0.5, 0.0, 0.4991], ["Ga", 0.6667, 0.3333, 0.4991], ["Ga", 0.8333, 0.6667, 0.4991], ["Ga", 0.8333, 0.1667, 0.4991], ["N", 0.1667, 0.6667, 0.4851], ["N", 0.3333, 1.0, 0.4851], ["N", 0.1667, 0.1667, 0.4851], ["N", 0.3333, 0.5, 0.4851], ["N", 0.5, 0.8333, 0.4851], ["N", 0.5, 0.3333, 0.4851], ["N", 0.6667, 0.6667, 0.4851], ["N", 0.8333, 1.0, 0.4851], ["N", 0.6667, 0.1667, 0.4851], ["N", 0.8333, 0.5, 0.4851], ["N", 0.0, 0.8333, 0.4851], ["N", 1.0, 0.3333, 0.4851], ["Ga", 0.1667, 0.6667, 0.4424], ["Ga", 0.3333, 1.0, 0.4424], ["Ga", 0.1667, 0.1667, 0.4424], ["Ga", 0.3333, 0.5, 0.4424], ["Ga", 0.5, 0.8333, 0.4424], ["Ga", 0.5, 0.3333, 0.4424], ["Ga", 0.6667, 0.6667, 0.4424], ["Ga", 0.8333, 1.0, 0.4424], ["Ga", 0.6667, 0.1667, 0.4424], ["Ga", 0.8333, 0.5, 0.4424], ["Ga", 0.0, 0.8333, 0.4424], ["Ga", 1.0, 0.3333, 0.4424], ["N", 0.0, 0.5, 0.4284], ["N", 0.1667, 0.8333, 0.4284], ["N", 0.0, 0.0, 0.4284], ["N", 0.1667, 0.3333, 0.4284], ["N", 0.3333, 0.6667, 0.4284], ["N", 0.3333, 0.1667, 0.4284], ["N", 0.5, 0.5, 0.4284], ["N", 0.6667, 0.8333, 0.4284], ["N", 0.5, 0.0, 0.4284], ["N", 0.6667, 0.3333, 0.4284], ["N", 0.8333, 0.6667, 0.4284], ["N", 0.8333, 0.1667, 0.4284], ["Ga", 0.0, 0.5, 0.3857], ["Ga", 0.1667, 0.8333, 0.3857], ["Ga", 0.0, 0.0, 0.3857], ["Ga", 0.1667, 0.3333, 0.3857], ["Ga", 0.3333, 0.6667, 0.3857], ["Ga", 0.3333, 0.1667, 0.3857], ["Ga", 0.5, 0.5, 0.3857], ["Ga", 0.6667, 0.8333, 0.3857], ["Ga", 0.5, 0.0, 0.3857], ["Ga", 0.6667, 0.3333, 0.3857], ["Ga", 0.8333, 0.6667, 0.3857], ["Ga", 0.8333, 0.1667, 0.3857], ["N", 0.1667, 0.6667, 0.3717], ["N", 0.3333, 1.0, 0.3717], ["N", 0.1667, 0.1667, 0.3717], ["N", 0.3333, 0.5, 0.3717], ["N", 0.5, 0.8333, 0.3717], ["N", 0.5, 0.3333, 0.3717], ["N", 0.6667, 0.6667, 0.3717], ["N", 0.8333, 1.0, 0.3717], ["N", 0.6667, 0.1667, 0.3717], ["N", 0.8333, 0.5, 0.3717], ["N", 0.0, 0.8333, 0.3717], ["N", 1.0, 0.3333, 0.3717], ["H", 0.3333, 1.0, 0.3494], ["H", 0.1667, 0.1667, 0.3494], ["H", 0.3333, 0.5, 0.3494], ["H", 0.5, 0.8333, 0.3494], ["H", 0.6667, 0.6667, 0.3494], ["H", 0.6667, 0.1667, 0.3494], ["H", 0.8333, 0.5, 0.3494], ["H", 0.0, 0.8333, 0.3494], ["H", 1.0, 0.3333, 0.3494], ["Ga", 0.9969, 0.5022, 0.9999], ["Ga", 0.1685, 0.8367, 0.9991], ["Ga", 0.9961, 0.9973, 0.9998], ["Ga", 0.1612, 0.3345, 0.9999], ["Ga", 0.3396, 0.6652, 0.9999], ["Ga", 0.3259, 0.1774, 0.0008], ["Ga", 0.4995, 0.501, 0.0039], ["Ga", 0.6646, 0.8348, 0.0018], ["Ga", 0.4943, 0.9989, 0.0004], ["Ga", 0.6505, 0.3245, 0.0024], ["Ga", 0.828, 0.663, 0.0034], ["Ga", 0.8249, 0.1653, 0.0004], ["N", 0.1694, 0.6685, 0.013], ["N", 0.3291, 0.0071, 0.0135], ["N", 0.1557, 0.1658, 0.0148], ["N", 0.3303, 0.4963, 0.0151], ["N", 0.4995, 0.834, 0.0148], ["N", 0.4935, 0.3351, 0.0167], ["N", 0.6653, 0.6696, 0.0165], ["N", 0.8308, 0.0004, 0.0139], ["N", 0.6606, 0.1629, 0.0154], ["N", 0.8255, 0.4949, 0.0142], ["N", 0.9978, 0.8307, 0.0138], ["N", 0.9937, 0.3339, 0.0139], ["Ga", 0.1674, 0.6671, 0.0559], ["Ga", 0.3328, 0.0012, 0.0561], ["Ga", 0.1653, 0.1668, 0.0567], ["Ga", 0.3322, 0.4992, 0.0571], ["Ga", 0.4999, 0.8335, 0.0569], ["Ga", 0.499, 0.333, 0.0581], ["Ga", 0.6665, 0.6674, 0.0581], ["Ga", 0.8335, 0.0005, 0.0565], ["Ga", 0.666, 0.1656, 0.0571], ["Ga", 0.8325, 0.4987, 0.0568], ["Ga", 0.0008, 0.8339, 0.0565], ["Ga", 0.9993, 0.3333, 0.0563], ["N", 0.0, 0.5, 0.0707], ["N", 0.1667, 0.8333, 0.0707], ["N", 0.0, 0.0, 0.0707], ["N", 0.1667, 0.3333, 0.0707], ["N", 0.3333, 0.6667, 0.0707], ["N", 0.3333, 0.1667, 0.0707], ["N", 0.5, 0.5, 0.0707], ["N", 0.6667, 0.8333, 0.0707], ["N", 0.5, 0.0, 0.0707], ["N", 0.6667, 0.3333, 0.0707], ["N", 0.8333, 0.6667, 0.0707], ["N", 0.8333, 0.1667, 0.0707], ["Ga", 0.0, 0.5, 0.1134], ["Ga", 0.1667, 0.8333, 0.1134], ["Ga", 0.0, 0.0, 0.1134], ["Ga", 0.1667, 0.3333, 0.1134], ["Ga", 0.3333, 0.6667, 0.1134], ["Ga", 0.3333, 0.1667, 0.1134], ["Ga", 0.5, 0.5, 0.1134], ["Ga", 0.6667, 0.8333, 0.1134], ["Ga", 0.5, 0.0, 0.1134], ["Ga", 0.6667, 0.3333, 0.1134], ["Ga", 0.8333, 0.6667, 0.1134], ["Ga", 0.8333, 0.1667, 0.1134], ["N", 0.1667, 0.6667, 0.1274], ["N", 0.3333, 1.0, 0.1274], ["N", 0.1667, 0.1667, 0.1274], ["N", 0.3333, 0.5, 0.1274], ["N", 0.5, 0.8333, 0.1274], ["N", 0.5, 0.3333, 0.1274], ["N", 0.6667, 0.6667, 0.1274], ["N", 0.8333, 1.0, 0.1274], ["N", 0.6667, 0.1667, 0.1274], ["N", 0.8333, 0.5, 0.1274], ["N", 0.0, 0.8333, 0.1274], ["N", 1.0, 0.3333, 0.1274], ["Ga", 0.1667, 0.6667, 0.1701], ["Ga", 0.3333, 1.0, 0.1701], ["Ga", 0.1667, 0.1667, 0.1701], ["Ga", 0.3333, 0.5, 0.1701], ["Ga", 0.5, 0.8333, 0.1701], ["Ga", 0.5, 0.3333, 0.1701], ["Ga", 0.6667, 0.6667, 0.1701], ["Ga", 0.8333, 1.0, 0.1701], ["Ga", 0.6667, 0.1667, 0.1701], ["Ga", 0.8333, 0.5, 0.1701], ["Ga", 0.0, 0.8333, 0.1701], ["Ga", 1.0, 0.3333, 0.1701], ["N", 0.0, 0.5, 0.184], ["N", 0.1667, 0.8333, 0.184], ["N", 0.0, 0.0, 0.184], ["N", 0.1667, 0.3333, 0.184], ["N", 0.3333, 0.6667, 0.184], ["N", 0.3333, 0.1667, 0.184], ["N", 0.5, 0.5, 0.184], ["N", 0.6667, 0.8333, 0.184], ["N", 0.5, 0.0, 0.184], ["N", 0.6667, 0.3333, 0.184], ["N", 0.8333, 0.6667, 0.184], ["N", 0.8333, 0.1667, 0.184], ["Ga", 0.0, 0.5, 0.2268], ["Ga", 0.1667, 0.8333, 0.2268], ["Ga", 0.0, 0.0, 0.2268], ["Ga", 0.1667, 0.3333, 0.2268], ["Ga", 0.3333, 0.6667, 0.2268], ["Ga", 0.3333, 0.1667, 0.2268], ["Ga", 0.5, 0.5, 0.2268], ["Ga", 0.6667, 0.8333, 0.2268], ["Ga", 0.5, 0.0, 0.2268], ["Ga", 0.6667, 0.3333, 0.2268], ["Ga", 0.8333, 0.6667, 0.2268], ["Ga", 0.8333, 0.1667, 0.2268], ["N", 0.1667, 0.6667, 0.2407], ["N", 0.3333, 1.0, 0.2407], ["N", 0.1667, 0.1667, 0.2407], ["N", 0.3333, 0.5, 0.2407], ["N", 0.5, 0.8333, 0.2407], ["N", 0.5, 0.3333, 0.2407], ["N", 0.6667, 0.6667, 0.2407], ["N", 0.8333, 1.0, 0.2407], ["N", 0.6667, 0.1667, 0.2407], ["N", 0.8333, 0.5, 0.2407], ["N", 0.0, 0.8333, 0.2407], ["N", 1.0, 0.3333, 0.2407], ["H", 0.3333, 1.0, 0.263], ["H", 0.1667, 0.1667, 0.263], ["H", 0.3333, 0.5, 0.263], ["H", 0.5, 0.8333, 0.263], ["H", 0.6667, 0.6667, 0.263], ["H", 0.6667, 0.1667, 0.263], ["H", 0.8333, 0.5, 0.263], ["H", 0.0, 0.8333, 0.263], ["H", 1.0, 0.3333, 0.263], ["O", 0.3603, 0.1973, 0.6542], ["Sm", 0.1658, 0.8596, 0.7432], ["Sm", 0.2005, 0.6569, 0.9377], ["O", 0.0507, 0.971, 0.6518], ["O", 0.1901, 0.3919, 0.7652], ["O", 0.3168, 0.2542, 0.8075], ["O", 0.6256, 0.0, 0.7054], ["O", 0.0212, 0.414, 0.8184], ["O", 0.3546, 0.8692, 0.727], ["O", 0.6825, 0.646, 0.6928], ["O", 0.8898, 0.0003, 0.7356], ["Sm", 0.7082, 0.5259, 0.8175], ["O", 0.3842, 0.0961, 0.8591], ["Sm", 0.3887, 0.6678, 0.8728], ["O", 0.5517, 0.025, 0.7961], ["O", 0.2292, 0.5183, 0.9049], ["O", 0.4666, 0.9686, 0.9617], ["O", 0.2339, 0.4108, 0.8497], ["O", 0.4902, 0.544, 0.891], ["Sm", 0.7869, 0.3478, 0.9391], ["B", 0.6024, 0.5844, 0.7601], ["O", 0.5894, 0.8373, 0.8857], ["O", 0.1626, 0.8353, 0.9588], ["O", 0.5439, 0.0278, 0.6511], ["B", 0.8383, 0.1873, 0.8873], ["Sm", 0.3894, 0.0973, 0.8097], ["O", 0.0118, 0.6281, 0.725], ["Sm", 0.3603, 0.4242, 0.934], ["O", 0.2072, 0.6783, 0.8499], ["Sm", 0.0583, 0.6434, 0.8118], ["O", 0.3198, 0.2256, 0.9627], ["O", 0.3515, 0.8262, 0.9042], ["O", 0.5945, 0.8779, 0.7655], ["Sm", 0.6692, 0.8233, 0.7172], ["O", 0.0132, 0.6666, 0.8961], ["O", 0.2102, 0.7359, 0.7765], ["B", 0.005, 0.2429, 0.6629], ["Sm", 0.4016, 0.1115, 0.937], ["O", 0.8083, 0.1993, 0.8587], ["O", 0.1676, 0.8309, 0.6515], ["O", 0.8539, 0.4881, 0.789], ["O", 0.7754, 0.2512, 0.7553], ["O", 0.1463, 0.8974, 0.8258], ["O", 0.3614, 0.099, 0.7593], ["B", 0.0215, 0.0275, 0.7439], ["O", 0.4357, 0.2858, 0.9056], ["O", 0.9901, 0.9955, 0.8268], ["O", 0.4434, 0.7044, 0.7056], ["O", 0.9173, 0.1468, 0.7861], ["Sm", 0.8298, 0.9075, 0.7855], ["O", 0.9873, 0.9873, 0.9596], ["B", 0.0308, 0.5242, 0.7135], ["O", 0.9841, 0.5192, 0.9603], ["Sm", 0.9912, 0.1667, 0.9365], ["Sm", 0.0636, 0.4485, 0.8671], ["O", 0.6008, 0.4616, 0.7687], ["O", 0.7269, 0.7036, 0.7564], ["O", 0.8854, 0.2073, 0.6479], ["Sm", 0.5458, 0.0713, 0.7448], ["O", 0.611, 0.1487, 0.912], ["O", 0.7885, 0.6674, 0.9625], ["Sm", 0.3196, 0.514, 0.6806], ["Sm", 0.3557, 0.3125, 0.7563], ["Sm", 0.125, 0.2832, 0.8088], ["O", 0.1347, 0.1498, 0.7352], ["Sm", 0.7974, 0.2603, 0.8058], ["O", 0.9528, 0.9159, 0.8926], ["O", 0.153, 0.3493, 0.9601], ["O", 0.8821, 0.5326, 0.8539], ["O", 0.0, 0.2066, 0.6909], ["O", 0.8148, 0.0654, 0.8999], ["O", 0.4762, 0.5724, 0.756], ["O", 0.7951, 0.6464, 0.6501], ["O", 0.6799, 0.6741, 0.8559], ["O", 0.1561, 0.5251, 0.7139], ["Sm", 0.9775, 0.8039, 0.9346], ["O", 0.775, 0.4802, 0.9007], ["B", 0.1138, 0.9023, 0.6657], ["Sm", 0.5563, 0.3957, 0.6775], ["O", 0.3629, 0.3551, 0.7054], ["B", 0.5948, 0.9283, 0.7936], ["B", 0.5801, 0.5555, 0.8695], ["O", 0.8064, 0.1554, 0.9601], ["Sm", 0.5958, 0.9429, 0.9277], ["O", 0.9074, 0.761, 0.8126], ["B", 0.7257, 0.7001, 0.6652], ["Sm", 0.2254, 0.8699, 0.8733], ["Sm", 0.9822, 0.2584, 0.7402], ["B", 0.0844, 0.0278, 0.8971], ["O", 0.1422, 0.9314, 0.6947], ["O", 0.0338, 0.9426, 0.7634], ["O", 0.667, 0.7974, 0.9603], ["Sm", 0.7793, 0.9139, 0.8618], ["O", 0.7017, 0.8065, 0.6552], ["Sm", 0.395, 0.858, 0.6804], ["O", 0.9192, 0.3062, 0.9038], ["O", 0.3621, 0.6475, 0.9611], ["O", 0.6882, 0.3375, 0.6502], ["Sm", 0.1863, 0.1567, 0.6861], ["B", 0.8873, 0.5639, 0.8836], ["Sm", 0.3204, 0.2753, 0.865], ["O", 0.9124, 0.3991, 0.7065], ["O", 0.5541, 0.4335, 0.8553], ["Sm", 0.7845, 0.4544, 0.7425], ["O", 0.1175, 0.1645, 0.8939], ["O", 0.6067, 0.2769, 0.713], ["Sm", 0.6102, 0.2683, 0.8732], ["O", 0.6007, 0.2837, 0.9645], ["O", 0.4719, 0.5056, 0.6492], ["O", 0.3108, 0.6681, 0.6503], ["O", 0.545, 0.5435, 0.9635], ["O", 0.1384, 0.311, 0.6504], ["B", 0.6646, 0.6715, 0.9609], ["Sm", 0.723, 0.2019, 0.6813], ["Sm", 0.3227, 0.6518, 0.7504], ["O", 0.1795, 0.9932, 0.9082], ["O", 0.6144, 0.281, 0.8213], ["O", 0.6552, 0.8959, 0.8163], ["B", 0.0178, 0.8881, 0.8224]]}, "definitions": "The barrier for holes is the channel's valence edge less the insulator's, and that for electrons is the insulator's conduction edge less the channel's. By our own rule, the glass's valence edge passes over one filled level for every 20 anions, which in oxides usually puts it 0.2 to 0.7 eV under the highest, and with nitrogen can put it further. Its conduction edge passes over up to as many empty levels that are spread over fewer than ten atoms.", "run_times": ["r²SCAN and HSE06 on the channel's crystal in our DFT code (4 atoms): 11 s on 16 vCPUs (Intel Xeon).", "melt, quench and vibrations of the glass with PET-MAD, 6 runs (100 atoms): 1,105 to 3,260 s each on 4 vCPUs (AMD EPYC, Intel Xeon).", "r²SCAN relaxation of the glass in our DFT code, 6 runs (100 atoms): 294 to 645 s each on 16 vCPUs (AMD EPYC, Intel Xeon).", "levels of the glass in our DFT code, once with HSE06 and twice with dielectric-dependent PBE0, 6 runs (100 atoms): 169 to 279 s each on 16 vCPUs (AMD EPYC, Intel Xeon).", "melt and quench of the insulator on the channel with PET-MAD, 10 runs (287 atoms): 917 to 2,361 s each on 16 vCPUs (AMD EPYC, Intel Xeon).", "r²SCAN relaxation of the stack in our DFT code, 10 runs (377 atoms): 479 to 1,450 s each on 16 vCPUs (AMD EPYC, Intel Xeon)."]}